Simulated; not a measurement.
{"formula": "La2Pd2GeAs", "space_group": "P-6m2", "property": "orbital make-up of the electronic states", "method": {"name": "r²SCAN, with Löwdin's projections of the states", "program": "our DFT code", "known_error": "In our tests on 61 crystals, our DFT code and VASP agreed within 0.05 eV on a centre and 1 point on a share nine times in ten, but another choice of orbitals often changes a share by 10 to 60% of itself, and typically moves a centre by 0.1 eV, or by 0.3 for an early metal's d and 0.7 for a metal's p."}, "notes": ["Our DFT code projects the states on free atoms' orbitals, made orthogonal by Löwdin's method, and our own script averages over energy, so counts and shares are approximate.", "A shell's centre is the mean energy of the middle 80% of its filled states, over all its element's atoms, and its marks are the means around their 10% and 90% points. Its count includes its share of the bonds, so a formally empty shell has one too.", "Energies are from the Fermi level, and states are counted down to −12 eV, or −17 for La 5d, Ge 4s, Ge 4p, As 4s and As 4p. A shell may have gaps between its marks, so its centre is a mean and needn't be a level. Weight in a distant band can pull a mark far out, and the centre too.", "Densities of states are of both spins, and are converged to about 5%, except beside narrow peaks and in dips. Those at the Fermi level are averaged over about 0.1 eV, so beside a steep edge they take in its tail.", "The rest of the states lies in shells that aren't named, such as most elements' outer s, or in no orbital, as between the atoms. Most metals' empty p shells aren't projected on, so their neighbours' counts and shares take in part of that weight.", "The d shell of La is wide enough to take in part of the neighbours' states, so its weight in the filled states and at the Fermi level can be too high.", "The f shell of La is empty in the free atom, so its count is mixed in from other states, and its weight in the filled states and at the Fermi level depends much on the projection."], "values": {"filled_shells": {"La 5d": {"electrons_per_atom": 1.9, "centre_eV": -2.36, "lower_mark_eV": null, "upper_mark_eV": -0.3}, "La 4f": {"electrons_per_atom": 0.2, "centre_eV": -1.56, "lower_mark_eV": -4.3, "upper_mark_eV": -0.2}, "Pd 4d": {"electrons_per_atom": 9.2, "centre_eV": -3.1, "lower_mark_eV": -4.3, "upper_mark_eV": -1.6}, "Ge 4s": {"electrons_per_atom": 1.4, "centre_eV": -8.29, "lower_mark_eV": -8.7, "upper_mark_eV": -4.6}, "Ge 4p": {"electrons_per_atom": 3.1, "centre_eV": -1.93, "lower_mark_eV": -4.1, "upper_mark_eV": -0.2}, "As 4s": {"electrons_per_atom": 1.5, "centre_eV": -10.98, "lower_mark_eV": -11.2, "upper_mark_eV": -7.7}, "As 4p": {"electrons_per_atom": 3.8, "centre_eV": -2.86, "lower_mark_eV": -4.8, "upper_mark_eV": -0.6}}, "states_at_the_fermi_level_per_eV_per_atom": 0.52, "mean_states_per_eV_per_atom_in_ranges_from_the_fermi_level": {"−1.5 to 0 eV": 0.72, "−0.3 to 0 eV": 0.85, "0 to 0.3 eV": 0.27, "0 to 1.5 eV": 0.47}, "shares_at_the_fermi_level_percent": {"Ge 4p": 32, "La 5d": 29, "Pd 4d": 21, "As 4p": 9, "La 4f": 4, "the rest": 5}, "states_at_the_fermi_level_per_eV_per_atom_of_its_element": {"La 5d": 0.45, "La 4f": 0.067, "Pd 4d": 0.32, "Ge 4s": 0.014, "Ge 4p": 0.98, "As 4s": 0.009, "As 4p": 0.28}}, "structure": {"cell": {"a": 4.371, "c": 8.28}, "sites": [["La", "2g", 0, 0, 0.2488], ["Pd", "1c", "1/3", "2/3", 0], ["Pd", "1f", "2/3", "1/3", 0.5], ["Ge", "1d", "1/3", "2/3", 0.5], ["As", "1e", "2/3", "1/3", 0]], "relaxed_in": "r²SCAN", "starting_structure": "a calculated one from the Open Quantum Materials Database"}, "ground_state": {"method": "r²SCAN", "program": "our DFT code", "energy_above_hull_meV_per_atom": 23, "magnetic_order": "none"}, "notes_on_the_results": {"notes": ["Part of La 5d lies far down, among the s bands, which pull its lower mark down to −7.1 eV, so that isn't given as a value.", "Within 1.5 eV of the Fermi level the density of states, per eV and atom and averaged over about 0.1 eV, is highest (1.05) at +1.05 eV. It stays above half of that from +0.78 to +1.33 eV. Within 1.5 eV of the Fermi level it is lowest (0.13) at +0.50 eV."]}, "run_times": {"this_property": ["Our DFT code, r²SCAN single point with density of states (6 atoms, 405 k-points, 2,312-point k-mesh for the density of states): 65 s on 4 vCPUs (AMD EPYC)."]}}